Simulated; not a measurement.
{"formula": "AuSe", "space_group": "C2/m", "property": "Seebeck coefficient against doping and temperature", "of": {"carriers": "holes"}, "method": {"name": "Boltzmann equation at a constant relaxation time, on HSE06's bands with spin–orbit coupling, as our own script fitted them to its levels and r²SCAN's", "program": "The DFT code and BoltzTraP2 26.3.1", "known_error": "In our tests on five undoped semimetals at 300 K, it had the wrong sign in two, and missed the measured coefficients by 8 to 79 μV/K, while it gave another, Fe₂VAl, a false gap of about 1 eV. In later tests with the DFT code on ScAs and WSi₂, whose bands overlap by over 1 eV, it had the right signs, and missed their small coefficients by up to 7 μV/K. In our tests on 16 doped crystals with gaps under 1 eV in r²SCAN, it missed 66 measured coefficients by 20 μV/K in the median, and nine in ten by under 70."}, "notes": ["BoltzTraP2 interpolated the bands from 637 k-points that symmetry leaves distinct, and misses further points near the edges by about 1 meV.", "The undoped values hang on the gap, and the coefficient above all on the assumption that electrons and holes have the same relaxation time.", "Each mass is that of one parabolic band with as many holes and the same conductivity or Seebeck coefficient. Those are of the holes alone, and count the undoped crystal's own among them.", "The values without an axis are for grains of all orientations side by side. In so low a symmetry the axes are the conductivity's principal ones, which are found anew at each doping and temperature.", "While one sign of carrier conducts, the coefficient depends on how the relaxation time changes with energy, and not on its length. The second set of values has scattering in proportion to the density of states, which in doped crystals missed measurements by more, nearly always falling short, and sometimes had the wrong sign.", "Doping only moves the Fermi level in the static crystal's bands, which is crude at 10²¹ per cm³. Phonon drag and polarons are left out, and whether the crystal can be so doped or so heated isn't calculated."], "caution": "Some of these results are doubtful; see the notes after them.", "structure": {"cell": {"a": 8.332, "b": 3.685, "c": 6.345, "beta": 105.82}, "sites": [["Au", "2a", 0, 0, 0], ["Au", "2d", 0, 0.5, 0.5], ["Se", "4i", 0.1594, 0, 0.7312]], "relaxed_in": "r²SCAN+rVV10", "starting_structure": "a measured one from the Crystallography Open Database"}, "values": {"net_doping_per_cm3": [1e+18, 1e+19, 1e+20, 1e+21], "seebeck_coefficient_microvolt_per_K": {"300 K": [119, 249, 120, 35], "600 K": [-63, 55, 189, 67], "900 K": [-59, -28, 165, 94]}, "seebeck_coefficient_with_scattering_by_density_of_states_microvolt_per_K": {"300 K": [61, 169, 47, 13], "600 K": [-128, -55, 100, 33], "900 K": [-124, -112, 35, 50]}, "seebeck_coefficient_by_axis_microvolt_per_K": {"best conducting": {"300 K": [113, 245, 116, 36], "600 K": [-70, 47, 187, 67], "900 K": [-65, -34, 164, 91]}, "second": {"300 K": [80, 250, 121, 37], "600 K": [-91, 26, 190, 72], "900 K": [-81, -51, 158, 103]}, "third": {"300 K": [321, 267, 133, 24], "600 K": [137, 217, 196, 52], "900 K": [85, 113, 193, 79]}}, "conductivity_over_relaxation_time_1e18_per_ohm_m_s": {"300 K": [0.17, 0.8, 6.8, 52], "600 K": [1.8, 1.8, 6.5, 51], "900 K": [5.2, 5.1, 7.3, 49]}, "conductivity_over_relaxation_time_by_axis_1e18_per_ohm_m_s": {"best conducting": {"300 K": [0.26, 1.3, 10, 78], "600 K": [2.8, 2.7, 9.7, 76], "900 K": [7.9, 7.6, 11, 73]}, "second": {"300 K": [0.19, 0.87, 7.6, 60], "600 K": [2.2, 2.1, 7.2, 59], "900 K": [6.6, 6.3, 8.3, 58]}, "third": {"300 K": [0.043, 0.27, 2.6, 19], "600 K": [0.41, 0.51, 2.5, 18], "900 K": [1.3, 1.3, 2.6, 17]}}, "undoped_seebeck_coefficient_microvolt_per_K": {"300 K": -105, "600 K": -75, "900 K": -63}, "undoped_seebeck_coefficient_with_scattering_by_density_of_states_microvolt_per_K": {"300 K": -123, "600 K": -134, "900 K": -126}, "undoped_seebeck_coefficient_by_axis_microvolt_per_K": {"best conducting": {"300 K": -109, "600 K": -82, "900 K": -68}, "second": {"300 K": -145, "600 K": -102, "900 K": -84}, "third": {"300 K": 188, "600 K": 125, "900 K": 81}}, "undoped_conductivity_over_relaxation_time_1e18_per_ohm_m_s": {"300 K": 0.16, "600 K": 1.8, "900 K": 5.3}, "undoped_conductivity_over_relaxation_time_by_axis_1e18_per_ohm_m_s": {"best conducting": {"300 K": 0.26, "600 K": 2.8, "900 K": 7.9}, "second": {"300 K": 0.2, "600 K": 2.3, "900 K": 6.6}, "third": {"300 K": 0.03, "600 K": 0.4, "900 K": 1.3}}, "undoped_carriers_of_each_sign_per_cm3": {"300 K": 7.3e+17, "600 K": 9.3e+18, "900 K": 2.9e+19}, "fermi_level_below_the_valence_band_top_eV": {"300 K": [-0.06, 0.0, 0.09, 0.33], "600 K": [-0.08, -0.06, 0.06, 0.32], "900 K": [-0.1, -0.08, 0.02, 0.3]}, "conductivity_mass_in_electron_masses": {"300 K": [0.35, 0.36, 0.41, 0.54], "600 K": [0.42, 0.42, 0.44, 0.55], "900 K": [0.47, 0.47, 0.48, 0.57]}, "seebeck_mass_in_electron_masses": {"300 K": [0.69, 0.72, 0.97, 1.2], "600 K": [0.94, 0.94, 1.0, 1.1], "900 K": [1.0, 1.0, 1.1, 1.1]}, "highest_power_factor_over_relaxation_time_1e10_W_per_m_K2_s": {"300 K": 10, "600 K": 29, "900 K": 48}, "doping_at_that_power_factor_per_cm3": {"300 K": 2e+20, "600 K": 3e+20, "900 K": 5e+20}, "seebeck_coefficient_at_that_power_factor_microvolt_per_K": {"300 K": 97, "600 K": 127, "900 K": 129}, "with_a_coefficient_of_at_least_100_microvolt_per_K": {"highest_power_factor_over_relaxation_time_1e10_W_per_m_K2_s": {"300 K": 10}, "doping_at_that_power_factor_per_cm3": {"300 K": 2e+20}, "seebeck_coefficient_at_that_power_factor_microvolt_per_K": {"300 K": 102}}, "gap_of_these_bands_eV": 0.15}, "ground_state": {"method": "r²SCAN+rVV10", "program": "dft", "energy_above_hull_meV_per_atom": 0, "magnetic_order": "none"}, "notes_on_the_results": {"notes": ["The bands are r²SCAN's, corrected by a fit to HSE06's own levels at 62 k-points. Near the edges the fit misses a point that is left out of it by about 4 meV, on average.", "The bands have a gap of 0.15 eV, against an overlap of 0.07 eV in r²SCAN with spin–orbit coupling. A narrow gap or an overlap can change much with the method, and these results with it.", "Within 0.3 eV of their top, the valence bands have maxima at a point near k = (0.78, 0, −0.33) (2 valleys) and at the zone-boundary point k = (0, 0, 0.5) (one valley, 0.10 eV lower). Here k is in the reciprocal axes of the conventional cell. Valleys with a barrier of under 15 meV between them count as one.", "If the real crystal has a gap, even HSE06 may leave it too narrow or closed, since the structure was relaxed without one, which can move the bonds that set it.", "The undoped crystal's own electrons and holes change the coefficient by 10 μV/K or more up to 10¹⁸ per cm³ at 300 K, up to 10¹⁹ at 600 K and up to 10²⁰ at 900 K, and the second set's often at heavier doping and lower temperature too. Those values, of which some even have their sign reversed, hang on the gap, and on giving electrons and holes the same relaxation time.", "The highest power factor is sought among the dopings of 10¹⁷ to 10²¹ per cm³ that give the coefficient the carriers' own sign, and leave the Fermi level within 0.5 eV of the gap. At 300 K its coefficient is under 100 μV/K in size, so the carriers' own conduction of heat would leave a poor thermoelectric.", "The remaining notes are on the crystal's structure and ground state.", "The ground state's bands, in r²SCAN+rVV10, touch or overlap only slightly, and that functional can close a real gap."]}, "run_times": {"this_property": ["r²SCAN single point, 2 runs (4 atoms): 5 s (98 k-points) and 8 s (400 k-points) on 4 vCPUs (AMD EPYC).", "r²SCAN single point (4 atoms, 2,400 k-points): 13 s on 16 vCPUs (AMD EPYC).", "r²SCAN single point with band energies, 2 runs (4 atoms, 480 k-points): 10 s (bands at 614 k-points) and 17 s (bands at 2,360 k-points) on 16 vCPUs (AMD EPYC).", "r²SCAN single point with band energies, 3 runs (4 atoms, 480 k-points): from 8 s (bands at 54 k-points) to 11 s (bands at 49 k-points) on 4 vCPUs (AMD EPYC), summing to 29 s.", "r²SCAN+SOC single point with band energies, 8 runs (4 atoms, 576 k-points): from 13 s (bands at 21 k-points) to 32 s (bands at 153 k-points) on 16 vCPUs (AMD EPYC), summing to 2.6 min.", "Gaussian-process model of a hybrid's correction to the bands, 3 runs: 1 s each on 4 vCPUs, summing to 3 s.", "HSE06+SOC single point with band energies, 2 runs (4 atoms, 64 k-points, light settings): 48 s (bands at 18 k-points) and 54 s (bands at 23 k-points) on 16 vCPUs (AMD EPYC).", "BoltzTraP2, band interpolation and Boltzmann transport (4 atoms, 3 bands, 637 irreducible k-points): 9 s on 4 vCPUs (Intel Xeon).", "BoltzTraP2, band interpolation and search for valleys (4 atoms, 3 bands, 637 irreducible k-points): 7 s on 4 vCPUs (Intel Xeon).", "Together these used 83 vCPU-minutes."]}}